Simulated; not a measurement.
{"formula": "Zr2Cu", "space_group": "I4/mcm", "property": "relaxed structure and formation energy", "method": {"name": "r²SCAN", "program": "dft", "known_error": "On alloys and other crystals with few anions or none in our tests, it missed measured formation enthalpies by 0.05 eV per atom and volumes by 1.5% on average. Its competing phases and elements may have used any of our builds. Put on one zero, their energies agreed within 0.13 meV per atom in nine of ten, but about one magnetic run in fifty ended in another state."}, "notes": ["A learned potential took the relaxation's first steps, and DFT finished it. No distortion of lower symmetry was looked for, except any that an order of spins or orbitals brings, so the crystal may be unstable against one.", "The hull is built from a list of measured and predicted phases of these elements, in the same method. Most of those were relaxed by a learned potential and then loosely by DFT, which in a few left the potential's cell as it was.", "In our tests the cohesive energies of 22 transition metals missed by 0.4 eV per atom on average, and a compound carries its elements' errors in proportion.", "The states at the Fermi level are averaged over about 0.1 eV.", "The formation energy is relative to ω-Zr (lower in r²SCAN than its usual form) and fcc Cu."], "structure": {"cell": {"a": 6.743, "c": 5.017}, "sites": [["Zr", "8h", 0.158, 0.658, 0], ["Cu", "4a", 0, 0, 0.25]], "relaxed_in": "r²SCAN", "before_relaxation": {"source": "a calculated one from the Alexandria database", "space_group": "I4/mcm", "cell": {"a": 6.776, "c": 5.039}, "sites": [["Zr", "8h", 0.1572, 0.6572, 0], ["Cu", "4a", 0, 0, 0.25]]}}, "values": {"formation_energy_eV_per_atom": -0.11, "energy_above_hull_meV_per_atom": 18, "cohesive_energy_eV_per_atom": 5.2, "band_gap_eV": 0.0, "states_at_fermi_level_per_eV_per_atom": 1.29, "unenhanced_sommerfeld_coefficient_mJ_per_K2_per_mol_of_atoms": 3.05, "density_g_per_cm3": 7.16, "volume_Å3_per_atom": 19.01, "magnetic_order": "none", "dimensions_of_bonding": 3, "is_polar": false, "nearest_neighbours_Å": {"Cu–Cu": 2.51, "Zr–Cu": 2.83}, "neighbours": {"Zr": "4 Cu at 2.83 Å and 11 Zr at 3.01 to 3.59 Å", "Cu": "2 Cu at 2.51 Å (180° apart) and 8 Zr at 2.83 Å"}, "lowest_mixture_of_other_formulas": [{"formula": "Zr7Cu10", "space_group": "Cmce", "share_of_atoms": 0.567, "formation_energy_eV_per_atom": -0.183, "structure_is_from": "the Materials Project"}, {"formula": "Zr", "share_of_atoms": 0.433}], "energy_above_that_mixture_meV_per_atom": -7}, "measured": ["Measured on CuZr2 (I4/mmm): band gap 0 eV (a metal, no gap).", "Measured on Zr2Cu (I4/mmm): formation enthalpy -33 kJ/mol (by calorimetry).", "Measured on Zr2Cu (I4/mmm): formation enthalpy -32.85 kJ/mol (high-temperature calorimetry).", "Measured on Zr2Cu (I4/mmm): formation enthalpy -33 kJ/mol, or -0.114 eV per atom (by calorimetry).", "Measured on Zr2Cu (I4/mmm): volume 19.33 Å³/atom (diffraction)."], "notes_on_the_results": {"notes": ["The crystal lies 18 meV per atom above another structure of this formula, a measured one (COD 1524981) in space group I4/mmm. That structure has a formation energy of −0.128 eV per atom and 19.3 Å³ per atom, and is listed with 3 atoms in its primitive cell. On its own mesh of k-points, that structure's gap is zero in r²SCAN.", "No lower state came from starting with parallel or opposed spins."]}, "run_times": {"relaxation_and_ground_state": ["The learned potential PET-MAD, first guess at the structure, which DFT may not use (6 atoms): 15 s on 4 vCPUs (AMD EPYC).", "r²SCAN single point, 17 runs: from 3 s (6 atoms, 7×7×7 k-mesh, light settings) to 49 s (12 atoms, 160 k-points, spin-polarised, light settings) on 4 vCPUs, summing to 4.7 min.", "r²SCAN relaxation (6 atoms, 7×7×7 k-mesh, 7 steps): 10 s on 4 vCPUs (AMD EPYC).", "r²SCAN relaxation (6 atoms, 768 k-points, 5 steps): 9 s on 16 vCPUs (Intel Xeon).", "r²SCAN single point with band energies (6 atoms, 360 k-points, bands at 216 k-points): 39 s on 4 vCPUs (Intel Xeon).", "Together these used 26 vCPU-minutes."]}}